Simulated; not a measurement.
{"formula": "Ca2AgIn", "space_group": "P4/mmm", "property": "relaxed structure and formation energy", "method": {"name": "r²SCAN", "program": "dft", "known_error": "On alloys and other crystals with few anions or none in our tests, it missed measured formation enthalpies by 0.05 eV per atom and volumes by 1.5% on average. Its competing phases and elements may have used any of our builds. Put on one zero, their energies agreed within 0.13 meV per atom in nine of ten, but about one magnetic run in fifty ended in another state."}, "notes": ["A learned potential took the relaxation's first steps, and DFT finished it. No distortion of lower symmetry was looked for, except any that an order of spins or orbitals brings, so the crystal may be unstable against one.", "The hull is built from a list of measured and predicted phases of these elements, in the same method. Most of those were relaxed by a learned potential and then loosely by DFT, which in a few left the potential's cell as it was.", "In our tests the cohesive energies of 22 transition metals missed by 0.4 eV per atom on average, and a compound carries its elements' errors in proportion.", "The states at the Fermi level are averaged over about 0.1 eV.", "The formation energy is relative to fcc Ca, fcc Ag and tetragonal In."], "structure": {"cell": {"a": 5.377, "c": 3.702}, "sites": [["Ca", "2e", 0, 0.5, 0.5], ["Ag", "1a", 0, 0, 0], ["In", "1c", 0.5, 0.5, 0]], "relaxed_in": "r²SCAN", "before_relaxation": {"source": "a calculated one from the Alexandria database", "space_group": "Pmm2", "cell": {"a": 3.589, "b": 5.507, "c": 5.508}, "sites": [["Ca", "1a", 0, 0, 0], ["Ca", "1b", 0, 0.5, 0.4927], ["Ag", "1c", 0.5, 0, 0.5034], ["In", "1d", 0.5, 0.5, 0.9911]]}}, "values": {"formation_energy_eV_per_atom": -0.413, "energy_above_hull_meV_per_atom": 33, "cohesive_energy_eV_per_atom": 2.77, "band_gap_eV": 0.0, "states_at_fermi_level_per_eV_per_atom": 0.6, "unenhanced_sommerfeld_coefficient_mJ_per_K2_per_mol_of_atoms": 1.42, "density_g_per_cm3": 4.7, "volume_Å3_per_atom": 26.76, "magnetic_order": "none", "dimensions_of_bonding": 3, "is_polar": false, "nearest_neighbours_Å": {"Ca–Ag": 3.26, "Ca–In": 3.26}, "neighbours": {"Ca": "4 Ag at 3.26 Å, 4 In at 3.26 Å and 6 Ca (2 at 3.70 and 4 at 3.80 Å)", "Ag": "8 Ca at 3.26 Å and 2 Ag at 3.70 Å", "In": "8 Ca at 3.26 Å and 2 In at 3.70 Å"}, "shortest_distances_of_other_pairs_Å": {"Ag–In": 3.8}, "lowest_mixture_of_other_formulas": [{"formula": "CaAg", "space_group": "Cmcm", "share_of_atoms": 0.5, "formation_energy_eV_per_atom": -0.306, "structure_is_from": "the Materials Project"}, {"formula": "CaIn", "space_group": "I4/mmm", "share_of_atoms": 0.5, "formation_energy_eV_per_atom": -0.586, "structure_is_from": "the Materials Project"}], "energy_above_that_mixture_meV_per_atom": 33}, "notes_on_the_results": {"notes": ["The crystal's relaxation began in space group Pmm2 with 4 atoms in the primitive cell, and ended within 0.03 Å of the higher symmetry of space group P4/mmm.", "Another structure of this formula, one from Alexandria in space group P2/m, lies 12 meV per atom below the crystal. That structure has a formation energy of −0.425 eV per atom and 26.7 Å³ per atom, and is listed with 8 atoms in its primitive cell. On its own mesh of k-points, that structure's gap is zero in r²SCAN.", "No lower state came from starting with parallel or opposed spins."]}, "run_times": {"relaxation_and_ground_state": ["The learned potential PET-MAD, first guess at the structure, which DFT may not use (4 atoms): 7 s on 4 vCPUs (AMD EPYC).", "r²SCAN single point, 11 runs: from 6 s (4 atoms, 300 k-points, light settings) to 30 s (8 atoms, 150 k-points, spin-polarised, light settings) on 4 vCPUs (Intel Xeon), summing to 2.9 min.", "r²SCAN relaxation (4 atoms, 350 k-points, 5 steps): 23 s on 4 vCPUs (Intel Xeon).", "r²SCAN relaxation (4 atoms, 1,944 k-points, 5 steps): 11 s on 16 vCPUs (AMD EPYC).", "r²SCAN single point with band energies (4 atoms, 400 k-points, bands at 345 k-points): 16 s on 4 vCPUs (Intel Xeon).", "Together these used 17 vCPU-minutes."]}}